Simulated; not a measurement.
{"formula": "Cu6ZnAl5", "space_group": "Immm", "property": "orbital make-up of the electronic states", "method": {"name": "r²SCAN, with Löwdin's projections of the states", "program": "our DFT code", "known_error": "In our tests on 61 crystals, our DFT code and VASP agreed within 0.05 eV on a centre and 1 point on a share nine times in ten, but another choice of orbitals often changes a share by 10 to 60% of itself, and typically moves a centre by 0.1 eV, or by 0.3 for an early metal's d and 0.7 for a metal's p."}, "notes": ["Our DFT code projects the states on free atoms' orbitals, made orthogonal by Löwdin's method, and our own script averages over energy, so counts and shares are approximate.", "A shell's centre is the mean energy of the middle 80% of its filled states, over all its element's atoms, and its marks are the means around their 10% and 90% points. Its count includes its share of the bonds, so a formally empty shell has one too.", "In our tests against measurement (in arXiv:1505.05245 and arXiv:2007.11150), r²SCAN put the d states of Zn and Cd 1.6 to 3.2 eV too high.", "Energies are from the Fermi level, and states are counted down to −12 eV, or −17 for Zn 3d and Al 3p. A shell may have gaps between its marks, so its centre is a mean and needn't be a level. Weight in a distant band can pull a mark far out, and the centre too.", "Densities of states are of both spins, and are converged to about 5%, except beside narrow peaks and in dips. Those at the Fermi level are averaged over about 0.1 eV, so beside a steep edge they take in its tail."], "caution": "Some of these results are doubtful; see the notes after them.", "structure": {"cell": {"a": 4.128, "b": 6.015, "c": 12.377}, "sites": [["Cu", "4g", 0, 0.2521, 0], ["Cu", "8l", 0, 0.2491, 0.3326], ["Zn", "2b", 0, 0.5, 0.5], ["Al", "2c", 0.5, 0.5, 0], ["Al", "4i", 0, 0, 0.1652], ["Al", "4j", 0.5, 0, 0.3333]], "relaxed_in": "r²SCAN", "starting_structure": "a calculated one from the Alexandria database"}, "values": {"filled_shells": {"Cu 3d": {"electrons_per_atom": 9.7, "centre_eV": -4.56, "lower_mark_eV": -5.7, "upper_mark_eV": -3.5}, "Zn 3d": {"electrons_per_atom": 10.0, "centre_eV": -8.41, "lower_mark_eV": -8.6, "upper_mark_eV": -7.6}, "Al 3p": {"electrons_per_atom": 2.7, "centre_eV": -4.86, "lower_mark_eV": -9.1, "upper_mark_eV": -1.3}}, "states_at_the_fermi_level_per_eV_per_atom": 0.21, "mean_states_per_eV_per_atom_in_ranges_from_the_fermi_level": {"−1.5 to 0 eV": 0.19, "−0.3 to 0 eV": 0.19, "0 to 0.3 eV": 0.23, "0 to 1.5 eV": 0.34}, "shares_at_the_fermi_level_percent": {"Al 3p": 30, "Cu 3d": 12, "the rest": 57}, "states_at_the_fermi_level_per_eV_per_atom_of_its_element": {"Cu 3d": 0.051, "Zn 3d": 0.01, "Al 3p": 0.15}}, "ground_state": {"method": "r²SCAN", "program": "our DFT code", "energy_above_hull_meV_per_atom": 43, "magnetic_order": "none"}, "notes_on_the_results": {"notes": ["Within 1.5 eV of the Fermi level the density of states, per eV and atom and averaged over about 0.1 eV, is highest (0.40) at +0.85 eV. Within 1.5 eV of the Fermi level it is lowest (0.16) at −0.65 eV.", "The rest of the states lies in shells that aren't named, such as most elements' outer s, or in no orbital, as between the atoms. At the Fermi level it is so large that the named shells are a poor description. Most metals' empty p shells aren't projected on, so their neighbours' counts and shares take in part of that weight."]}, "run_times": {"this_property": ["Our DFT code, r²SCAN single point with density of states (12 atoms, 9×9×9 k-mesh, 17×17×17 k-mesh for the density of states): 50 s on 16 vCPUs (AMD EPYC)."]}}